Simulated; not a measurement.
{"material": "amorphous Ge₃₄Te₅₇S₉", "family": "selector and phase-change alloys", "design": {"base": "Te", "second": "Ge", "second_percent": 34, "third": "S", "third_percent": 9, "fourth": null, "fourth_percent": 0}, "nominal_atomic_percent": {"Ge": 34.0, "S": 9.0, "Te": 57.0}, "method": "One cell of this glass, which learned potentials quenched from the melt and DFT then relaxed. One cell's values scatter about the glass's. The melts were cooled under a load, which was chosen to bring six trial glasses near their measured densities. So fast a quench leaves more disorder than a real glass has, and the composition may really crystallise or unmix. VASP then calculated the cells in r²SCAN+rVV10 at one k-point, without spin. A cell counts as relaxed if no force is over 0.15 eV/Å. A learned potential proposes how the ions follow a strain or a field, and directions in which it slides are pinned. That can leave one cell's modulus a fifth too high. The moduli are Voigt's averages, an upper bound. Neighbours are counted within 0.4 Å of the sum of their covalent radii but not across four-membered rings, and their means are over the atoms. The mean bond length averages each kind of bond's median. The formation energy is from the elements' crystals and molecules, whose runs had their own cutoff and k-meshes, with no correction. The electrons' responses are plain r²SCAN's. The spectrum is of independent electrons on a finer mesh, with the empty bands raised by HSE06's shift. Tauc's line is fitted where α is 100,000 to 400,000 per cm. The index is at 1550 nm, from that spectrum alone. The index leaves out the defects' absorption, below the Tauc gap or under 0.25 eV in r²SCAN. A nearly gapless cell's index can be a fifth from the others'.", "check_against_measurements": {"summary": "Against measurements on chalcogenide films and glasses, this method's mean error, and its root-mean-square error in a change, were: density 3% low and 4% (32 cases, and 1 with no value); Young's modulus 14% low and 20% (32 cases); index 7% high and 11% (18 cases); dielectric constant κ 4% high and 24% (8 cases, and 2 with no value); Tauc gap 22% low and 29% (27 cases). Over amorphous materials of all sorts, they were 1% high and 2% for 50 bond lengths, and 1% high and 13% for 53 coordination numbers. Between like materials the Tauc gap did no better than predicting no change. There were too few cases to judge dielectric constant κ. No formation energy or thermal conductivity was compared.", "properties": {"density": {"bar": "met", "least_change_taken_as_resolved": "10%"}, "Young's modulus": {"bar": "missed, with an error in a change of 20%, against a bar of 13% and 44% for predicting no change", "least_change_taken_as_resolved": "22%"}, "refractive index": {"bar": "missed, with an error in a change of 11%, against a bar of 3.5% and 22% for predicting no change", "least_change_taken_as_resolved": "13%"}, "mean bond length": {"bar": "missed, with an error in a change of 2.7% among films, against a bar of 2% and 22% for predicting no change", "least_change_taken_as_resolved": "4%"}, "mean coordination number": {"bar": "missed, with an error in a change of 13% (15% among films), against a bar of 10% and 69% for predicting no change", "least_change_taken_as_resolved": "17%"}}, "failed": {"Tauc gap, between like materials": "an error in a change of 29%, against a bar of 9% and 24% for predicting no change"}}, "atoms_in_the_cell": {"Ge": 34, "S": 9, "Te": 57}, "density_g_per_cm3": 5.055, "youngs_modulus_gpa": 20.771, "mean_coordination": 2.64, "mean_bond_length_angstrom": 2.596, "formation_energy_ev_per_atom": 0.008, "static_dielectric_constant": 23.688, "refractive_index": 3.962, "tauc_gap_ev": 0.61, "bulk_modulus_gpa": 15.3, "shear_modulus_gpa": 8.154, "electronic_dielectric_constant": 12.514, "hse06_gap_between_levels_at_gamma_ev": 0.823, "failures": [], "structure_from_the_learned_potential": {"cubic_cell_side_angstrom": 14.883, "positions_angstrom": {"Ge": [[6.018, 1.156, 6.734], [7.21, 7.151, 9.439], [13.923, 11.865, 6.95], [1.231, 14.732, 6.529], [11.637, 12.762, 13.92], [2.661, 7.065, 0.948], [5.567, 9.845, 7.354], [0.928, 2.734, 10.145], [5.095, 4.433, 5.11], [10.427, 11.443, 10.744], [2.651, 11.481, 5.724], [11.729, 3.788, 1.332], [10.786, 5.829, 2.606], [0.609, 13.388, 3.207], [12.99, 9.677, 7.522], [9.969, 11.986, 5.763], [14.035, 0.419, 2.048], [0.418, 12.799, 14.623], [2.576, 2.761, 5.493], [1.054, 6.01, 9.458], [5.717, 0.861, 13.085], [6.074, 11.356, 4.23], [2.786, 7.384, 12.592], [8.832, 12.88, 1.966], [6.96, 4.913, 2.357], [8.522, 14.36, 8.911], [8.679, 5.465, 13.793], [14.283, 6.131, 2.558], [8.817, 3.879, 5.313], [9.532, 6.884, 11.928], [3.486, 8.491, 9.274], [0.33, 2.606, 4.439], [5.39, 4.053, 0.573], [13.309, 3.656, 8.056]], "S": [[1.291, 7.867, 14.278], [8.124, 3.174, 3.26], [0.74, 2.002, 2.341], [2.867, 1.242, 7.192], [5.868, 6.139, 3.897], [5.865, 11.876, 6.421], [3.169, 4.842, 6.127], [0.787, 3.641, 8.069], [2.263, 14.139, 4.607]], "Te": [[8.647, 0.19, 6.29], [13.976, 4.759, 0.32], [3.999, 12.198, 13.189], [2.387, 12.945, 1.356], [8.6, 6.757, 1.29], [9.785, 10.768, 13.233], [6.65, 13.687, 3.196], [1.643, 4.595, 11.752], [11.894, 13.609, 11.131], [13.845, 0.859, 5.787], [11.848, 13.361, 7.179], [6.096, 0.297, 9.453], [0.931, 12.969, 8.387], [6.79, 3.855, 7.063], [7.117, 13.486, 13.198], [11.015, 12.928, 3.334], [8.223, 10.473, 1.111], [9.975, 6.164, 5.106], [5.877, 1.538, 0.688], [6.138, 5.038, 13.172], [4.745, 9.438, 13.196], [11.596, 1.378, 2.518], [14.093, 0.198, 14.299], [11.815, 7.063, 13.068], [13.72, 4.69, 4.704], [1.334, 8.629, 10.693], [0.013, 11.116, 4.564], [13.22, 6.062, 9.522], [4.764, 6.223, 9.686], [13.609, 11.018, 0.671], [2.855, 4.443, 0.821], [3.802, 10.356, 3.546], [9.976, 0.695, 10.688], [12.047, 9.501, 9.993], [8.018, 9.671, 3.811], [12.351, 4.569, 11.788], [12.36, 7.875, 2.475], [5.019, 8.218, 0.78], [13.392, 10.549, 12.756], [9.115, 5.35, 9.842], [3.095, 0.554, 12.977], [10.459, 2.308, 6.563], [7.884, 8.794, 11.365], [1.196, 11.789, 12.369], [11.154, 9.592, 5.743], [2.73, 0.787, 10.243], [3.262, 8.734, 6.65], [4.58, 2.203, 3.905], [14.547, 7.731, 6.99], [7.621, 8.286, 7.095], [5.007, 10.552, 9.797], [13.347, 1.939, 10.235], [1.518, 7.519, 3.206], [6.54, 2.582, 11.28], [9.227, 14.507, 14.817], [9.927, 3.248, 14.341], [8.541, 11.773, 8.99]]}}, "structure_relaxed_by_dft": {"cubic_cell_side_angstrom": 14.881, "positions_angstrom": {"Ge": [[6.052, 1.085, 6.555], [6.993, 7.189, 9.39], [14.084, 11.908, 7.012], [1.494, 14.795, 6.603], [11.96, 12.758, 13.893], [2.591, 6.958, 1.038], [5.315, 9.772, 7.255], [0.913, 2.713, 10.117], [5.078, 4.497, 5.059], [10.469, 11.415, 10.765], [2.647, 11.583, 5.812], [11.568, 3.816, 1.182], [10.63, 5.869, 2.431], [0.926, 13.709, 3.381], [13.09, 9.76, 7.66], [10.073, 12.022, 5.817], [13.757, 0.188, 2.031], [0.815, 12.786, 14.797], [2.507, 2.888, 5.413], [0.91, 5.97, 9.563], [5.775, 0.824, 13.046], [6.071, 11.386, 4.316], [2.73, 7.138, 12.668], [8.801, 13.008, 2.034], [6.883, 4.968, 2.263], [8.645, 14.316, 8.861], [8.564, 5.574, 13.595], [14.133, 6.114, 2.534], [8.809, 3.951, 5.226], [9.496, 6.98, 11.735], [3.293, 8.442, 9.351], [0.272, 2.598, 4.278], [5.361, 4.035, 0.483], [13.296, 3.612, 7.978]], "S": [[1.242, 7.74, 14.359], [8.092, 3.255, 3.182], [0.599, 1.862, 2.227], [2.933, 1.536, 7.234], [5.888, 6.208, 3.866], [5.995, 11.828, 6.524], [3.159, 4.95, 6.071], [0.772, 3.684, 8.056], [2.739, 14.108, 4.847]], "Te": [[8.757, 0.168, 6.178], [13.881, 4.775, 0.27], [4.258, 11.953, 13.313], [2.776, 13.385, 1.451], [8.474, 6.806, 1.131], [9.665, 10.671, 13.121], [6.6, 13.751, 3.329], [1.344, 4.521, 11.91], [11.958, 13.557, 11.117], [14.042, 0.768, 5.746], [11.972, 13.375, 7.232], [6.19, 0.231, 9.335], [1.04, 13.082, 8.518], [6.784, 3.802, 6.973], [7.29, 13.48, 13.192], [11.005, 12.929, 3.347], [8.016, 10.656, 1.154], [9.93, 6.254, 4.947], [6.057, 1.567, 0.634], [6.011, 5.03, 13.045], [4.821, 9.207, 13.292], [11.37, 1.509, 2.352], [14.107, 14.834, 14.147], [11.743, 6.9, 13.032], [13.497, 4.601, 4.599], [1.202, 8.5, 10.886], [0.182, 11.163, 4.648], [13.054, 5.979, 9.491], [4.563, 6.135, 9.653], [14.017, 11.073, 0.986], [2.817, 4.36, 0.778], [3.796, 10.333, 3.684], [9.966, 0.602, 10.791], [12.175, 9.529, 10.126], [8.061, 9.775, 3.771], [12.182, 4.422, 11.697], [12.237, 7.906, 2.354], [4.918, 8.167, 0.963], [13.482, 10.544, 13.18], [8.888, 5.375, 9.741], [3.142, 0.614, 12.996], [10.493, 2.386, 6.439], [7.835, 8.93, 11.213], [1.552, 11.555, 12.633], [11.314, 9.626, 5.809], [2.782, 0.83, 10.272], [2.765, 8.792, 6.781], [4.523, 2.31, 3.819], [14.629, 7.748, 7.079], [7.281, 8.055, 6.943], [4.928, 10.425, 9.786], [13.339, 1.837, 10.056], [1.398, 7.366, 3.291], [6.573, 2.51, 11.155], [9.245, 14.615, 0.016], [9.797, 3.345, 14.178], [8.598, 11.717, 8.971]]}}, "run_times": ["melt and quench on a learned NEP in LAMMPS, and an anneal on PET-MAD-S 1.6, 6 runs (100 atoms): 1,023 to 1,437 s each on 4 vCPUs (AMD EPYC).", "r²SCAN+rVV10 relaxation in VASP, 6 runs (100 atoms): 655 to 1,507 s each on 16 vCPUs (AMD EPYC, Intel Xeon).", "r²SCAN response to a field in VASP, 4 runs (100 atoms): 2,412 to 4,969 s each on 16 vCPUs (AMD EPYC, Intel Xeon).", "r²SCAN+rVV10 force constants in VASP, 4 runs (100 atoms): 624 to 947 s each on 16 vCPUs (AMD EPYC, Intel Xeon).", "r²SCAN+rVV10 elastic constants in VASP, 6 runs (100 atoms): 703 to 1,587 s each on 16 vCPUs (AMD EPYC, Intel Xeon).", "HSE06 levels in VASP, 4 runs (100 atoms): 206 to 367 s each on 16 vCPUs (AMD EPYC).", "r²SCAN optical spectrum in VASP, 4 runs (100 atoms): 651 to 1,021 s each on 16 vCPUs (AMD EPYC, Intel Xeon)."]}